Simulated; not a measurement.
{"material": "amorphous SiO₂/largely crystalline HfO₂ with an oxide layer of 50% Lu and 50% Y", "family": "dipole layers between amorphous silica and largely crystalline hafnia", "design": {"dopant": "Lu", "codopant": "Y", "share": 50}, "added_cations_1e14_per_cm2": {"Lu": 3.63, "Y": 3.63}, "method": "Learned potentials made this structure. NEP89 quenched the two films, and PET-MAD relaxed them, and then, with every mass set to 25 u, melted the middle of the stack at 5000 K, held it at 3200 K for 4.5 ps, cooled it to 1400 K in 9 ps and then to 100 K, and relaxed it. r²SCAN at 500 eV (PAW, Γ point, dipole correction) then relaxed it for up to 12 steps, towards 0.12 eV/Å. Atoms tagged 0 stayed where the potentials put them, and those tagged 2 moved as one body. The undoped stacks' and crystalline oxides' values were calculated beforehand in the DFT code, with the same PAW files. A threshold shift is the vacuum step of a blank, which is the same stack with a layer of HfO₂, less this stack's.", "check_against_measurements": "This method missed its check: for six elements, differences between mean shifts were 0.32 V off, where 0.25 was allowed and predicting no change gives 0.44. That supports a large change's direction, and not its size. The other quantities are unchecked. No measured shift was compared for Lu. Measured with Y alone, in other stacks: −0.14 V for 0.1 nm of its oxide, and −0.22 V for 0.7 nm (Zheng et al., IEEE Transactions on Electron Devices, 2022).", "limits": "There is no silicon channel, gate metal or fixed charge, and the layer was put at the interface by hand. The potentials have no explicit long-range electrostatics. PET-MAD's energies favour large dipoles more than r²SCAN's do, so it probably exaggerates differences between layers. The slab's free faces can set its gap. The melt's height is fixed by an assumed volume for each oxide, which the added thickness mostly repeats.", "note": "This is one small glass. Its step scatters from glass to glass by 0.6 to 1.2 V, depending on the layer, so only the mean of many is a prediction. A state's shares are as the DFT code divides it among the atoms, and another division would give other shares.", "zero_of_the_shifts": "The blank only adds HfO₂ to HfO₂, which should shift nothing, yet its vacuum step lies 0.26 ± 0.05 V from that of the stack with no layer, for an unknown cause. So the zero of these shifts is unsure by about that much, and those from the blank were mostly more negative than the measured ones.", "threshold_shift_of_all_cells_V": {"mean": -0.373, "standard_error": 0.077, "cells": 128, "mean_from_the_stack_with_no_layer": -0.108}, "r2SCAN": {"vacuum_step_hafnia_less_silica_eV": -1.766, "slab_gap_eV": 3.891, "highest_filled_state_shares": {"Si": 0.04, "O": 0.92, "Hf": 0.0, "Lu": 0.02, "Y": 0.01}, "lowest_empty_state_shares": {"Si": 0.0, "O": 0.45, "Hf": 0.53, "Lu": 0.01, "Y": 0.01}, "threshold_shift_V": 1.145, "largest_force_left_eV_per_angstrom": 0.098, "dopants": {"Lu": {"effective_coordination_number": 5.51, "oxygen_bond_angstrom": 2.228, "share_of_its_oxygens_on_Si": 0.55, "share_of_its_oxygens_on_Hf": 0.59}, "Y": {"effective_coordination_number": 4.91, "oxygen_bond_angstrom": 2.249, "share_of_its_oxygens_on_Si": 0.89, "share_of_its_oxygens_on_Hf": 0.11}}, "Si_O_Si_bridges": 38, "oxygens_on_one_Si": 20, "O_O_bonds": 0}, "structure_from_the_learned_potentials": {"cell_angstrom": [10.5, 10.5, 30.0], "elements": "Si O O Si Si O O O O Si O O O Si O Si O Si O O O O Si O Si Si Si Si O O Si O O O Si Si Si Si O O O O Si O O O Si O O O O O O O O Si O O O O O O O O O Si O Si O Si O Si O O O Hf O O Hf O Hf Hf Hf O O Hf Hf O Hf O O O Hf O Hf O O O O O Hf Hf O O Hf O Hf O O O O O O Hf Hf O O Hf O O O O O Hf O Hf O O O Hf O Hf O O O Hf Hf O O Hf O O O O Lu O Lu Lu O O O Y Y O O O Y Y O O Lu O O O", "tags": "01111010111010101101110001110011001101001000010100111111110111100010000121221121212121122221121111212221221111211112212212112222221221121211212111111111111111111111", "positions_angstrom": [[6.169, 8.598, 8.856], [1.265, 3.119, 11.934], [9.842, 3.175, 10.056], [10.072, 10.013, 11.25], [8.304, 3.152, 13.475], [3.147, 6.063, 7.097], [3.256, 5.614, 11.06], [7.966, 6.501, 6.354], [5.228, 8.319, 10.144], [7.797, 8.403, 12.277], [1.628, 4.897, 14.651], [3.481, 0.656, 8.517], [3.27, 1.315, 14.899], [1.668, 5.991, 7.787], [6.512, 9.313, 12.046], [1.436, 3.488, 6.488], [0.829, 10.346, 12.128], [1.501, 4.129, 16.013], [7.749, 8.847, 9.048], [7.006, 2.458, 12.884], [5.179, 0.59, 10.586], [1.656, 7.339, 12.12], [9.06, 3.06, 6.834], [9.16, 4.525, 7.478], [2.323, 1.757, 8.705], [10.449, 3.913, 11.374], [3.808, 2.066, 16.214], [1.8, 6.334, 10.872], [2.502, 4.258, 5.475], [5.231, 5.897, 5.697], [8.874, 7.905, 9.723], [9.248, 4.023, 12.463], [0.892, 1.212, 9.226], [1.892, 6.64, 9.267], [5.091, 9.524, 11.252], [10.069, 1.668, 15.452], [6.396, 6.218, 6.841], [4.951, 8.975, 15.225], [6.425, 4.864, 7.778], [9.197, 1.808, 7.867], [6.101, 5.26, 17.242], [5.918, 7.503, 7.697], [6.14, 3.351, 7.201], [2.119, 2.193, 7.152], [5.834, 2.175, 8.271], [2.893, 2.744, 9.888], [3.899, 4.96, 6.124], [3.892, 9.356, 12.256], [10.445, 3.09, 5.893], [4.702, 3.563, 6.452], [5.557, 10.215, 14.428], [3.18, 1.342, 12.252], [0.486, 5.364, 10.966], [2.824, 3.332, 16.568], [4.201, 5.812, 13.608], [2.783, 2.7, 11.533], [4.048, 3.547, 12.196], [9.251, 0.665, 10.419], [7.493, 2.953, 6.319], [5.949, 5.421, 11.887], [8.172, 7.365, 11.093], [10.167, 8.77, 10.178], [9.016, 9.5, 12.443], [9.209, 6.753, 8.685], [0.376, 6.528, 6.867], [5.028, 0.92, 8.935], [7.923, 7.636, 13.691], [9.854, 1.72, 9.35], [5.696, 10.062, 8.435], [9.309, 6.097, 7.237], [1.32, 4.409, 7.848], [4.39, 5.164, 12.113], [7.303, 10.113, 22.707], [6.924, 1.288, 18.167], [2.05, 2.378, 24.473], [5.554, 3.749, 22.998], [0.889, 8.269, 18.375], [0.481, 5.824, 19.965], [3.805, 6.333, 24.1], [2.023, 8.619, 20.854], [2.053, 3.748, 23.0], [5.407, 10.411, 18.475], [9.053, 8.999, 23.0], [3.767, 9.331, 19.019], [5.556, 5.188, 24.524], [9.037, 4.979, 19.299], [8.654, 0.131, 18.122], [7.302, 7.587, 22.516], [0.305, 6.334, 24.1], [0.3, 7.586, 22.516], [9.053, 7.629, 24.473], [5.613, 8.754, 20.96], [10.26, 7.039, 17.161], [5.555, 10.438, 24.523], [2.0, 4.669, 19.126], [3.345, 8.723, 14.968], [9.084, 8.792, 20.923], [9.01, 3.483, 20.861], [2.05, 7.628, 24.475], [9.312, 2.008, 14.067], [2.052, 8.998, 23.002], [7.305, 6.334, 24.099], [3.798, 7.586, 22.517], [8.797, 8.634, 16.744], [0.304, 1.085, 24.098], [0.303, 10.112, 22.71], [0.158, 1.997, 20.215], [0.22, 3.459, 18.921], [2.123, 1.136, 19.991], [3.44, 6.034, 19.684], [0.3, 2.336, 22.514], [7.183, 9.256, 18.789], [7.313, 5.768, 20.201], [0.24, 7.784, 20.305], [7.345, 7.791, 20.349], [9.053, 10.437, 24.524], [3.797, 2.336, 22.514], [5.546, 5.071, 19.16], [0.305, 4.863, 22.71], [2.054, 10.437, 24.524], [2.051, 3.557, 20.871], [5.551, 2.379, 24.469], [5.622, 7.149, 19.052], [3.889, 7.866, 20.341], [2.056, 5.186, 24.525], [3.804, 1.085, 24.098], [9.051, 2.379, 24.469], [3.804, 4.862, 22.71], [5.551, 7.629, 24.472], [9.054, 3.75, 22.998], [5.764, 7.52, 15.228], [7.304, 1.086, 24.096], [3.803, 10.112, 22.71], [0.374, 0.27, 15.237], [1.311, 5.312, 17.221], [5.553, 9.0, 22.999], [3.746, 2.309, 20.42], [7.299, 2.338, 22.513], [5.558, 3.632, 20.861], [7.172, 2.276, 20.296], [9.055, 5.188, 24.524], [8.754, 1.037, 20.054], [7.304, 4.865, 22.708], [5.386, 9.26, 16.822], [7.148, 3.321, 16.663], [7.343, 3.683, 18.838], [6.708, 7.503, 17.165], [2.015, 10.267, 18.292], [7.747, 4.152, 14.696], [5.327, 2.557, 15.827], [5.375, 1.092, 20.217], [6.493, 5.904, 13.893], [9.526, 9.063, 14.671], [9.032, 5.405, 17.299], [8.812, 1.402, 16.504], [0.075, 0.545, 18.568], [2.318, 6.843, 14.107], [5.148, 1.611, 13.459], [3.808, 1.038, 17.538], [9.053, 7.149, 19.076], [2.434, 10.321, 13.455], [0.387, 7.562, 15.332], [0.356, 2.966, 15.997], [3.877, 3.665, 18.938]]}, "structure_after_r2SCAN": {"cell_angstrom": [10.5, 10.5, 30.0], "elements": "Si O O Si Si O O O O Si O O O Si O Si O Si O O O O Si O Si Si Si Si O O Si O O O Si Si Si Si O O O O Si O O O Si O O O O O O O O Si O O O O O O O O O Si O Si O Si O Si O O O Hf O O Hf O Hf Hf Hf O O Hf Hf O Hf O O O Hf O Hf O O O O O Hf Hf O O Hf O Hf O O O O O O Hf Hf O O Hf O O O O O Hf O Hf O O O Hf O Hf O O O Hf Hf O O Hf O O O O Lu O Lu Lu O O O Y Y O O O Y Y O O Lu O O O", "tags": "01111010111010101101110001110011001101001000010100111111110111100010000121221121212121122221121111212221221111211112212212112222221221121211212111111111111111111111", "positions_angstrom": [[6.169, 8.598, 8.856], [1.165, 3.159, 11.864], [9.785, 3.194, 10.004], [9.834, 9.987, 11.335], [8.191, 3.119, 13.392], [3.147, 6.063, 7.097], [3.084, 5.761, 11.213], [7.966, 6.501, 6.354], [5.178, 8.263, 10.07], [7.573, 8.216, 12.306], [1.06, 5.23, 14.346], [3.481, 0.656, 8.517], [2.868, 1.626, 14.552], [1.668, 5.991, 7.787], [6.156, 8.945, 12.211], [1.436, 3.488, 6.488], [0.378, 10.274, 12.538], [1.169, 4.522, 15.739], [7.749, 8.847, 9.048], [7.016, 2.334, 12.686], [5.202, 0.507, 10.604], [1.365, 7.509, 11.994], [9.06, 3.06, 6.834], [9.16, 4.525, 7.478], [2.323, 1.757, 8.705], [10.345, 3.955, 11.322], [3.444, 2.43, 15.801], [1.637, 6.424, 10.855], [2.502, 4.258, 5.475], [5.231, 5.897, 5.697], [8.821, 7.864, 9.751], [9.186, 3.976, 12.444], [0.892, 1.212, 9.226], [1.892, 6.64, 9.267], [4.94, 9.414, 11.21], [9.81, 1.996, 15.608], [6.396, 6.218, 6.841], [4.596, 9.277, 15.028], [6.425, 4.864, 7.778], [9.197, 1.808, 7.867], [5.71, 5.668, 16.865], [5.918, 7.503, 7.697], [6.14, 3.351, 7.201], [2.119, 2.193, 7.152], [5.834, 2.175, 8.271], [2.844, 2.89, 9.774], [3.899, 4.96, 6.124], [3.558, 9.243, 11.943], [10.445, 3.09, 5.893], [4.702, 3.563, 6.452], [4.978, 10.459, 14.033], [3.098, 1.371, 11.894], [0.351, 5.414, 10.914], [2.581, 3.784, 16.076], [3.886, 5.902, 13.77], [2.664, 2.812, 11.4], [3.843, 3.659, 12.209], [9.243, 0.707, 10.451], [7.493, 2.953, 6.319], [5.752, 5.484, 12.162], [8.057, 7.282, 11.07], [10.071, 8.767, 10.28], [8.585, 9.533, 12.325], [9.209, 6.753, 8.685], [0.376, 6.528, 6.867], [5.028, 0.92, 8.935], [7.828, 7.547, 13.74], [9.854, 1.72, 9.35], [5.696, 10.062, 8.435], [9.309, 6.097, 7.237], [1.32, 4.409, 7.848], [4.171, 5.291, 12.288], [6.737, 10.603, 22.413], [6.405, 1.714, 17.941], [1.483, 2.868, 24.179], [4.987, 4.239, 22.704], [0.425, 8.7, 18.102], [-0.061, 6.352, 19.661], [3.239, 6.822, 23.806], [1.474, 9.122, 20.589], [1.487, 4.238, 22.706], [4.852, 10.836, 18.222], [8.486, 9.489, 22.706], [3.168, 9.767, 18.608], [4.99, 5.677, 24.23], [8.522, 5.463, 19.012], [8.157, 0.548, 18.064], [6.735, 8.077, 22.222], [-0.261, 6.824, 23.806], [-0.266, 8.076, 22.222], [8.487, 8.119, 24.18], [5.031, 9.25, 20.634], [9.846, 7.512, 16.858], [4.989, 10.927, 24.229], [1.469, 5.189, 18.888], [3.003, 8.967, 14.866], [8.512, 9.298, 20.628], [8.455, 4.017, 20.602], [1.484, 8.117, 24.182], [9.17, 1.944, 14.114], [1.486, 9.488, 22.708], [6.739, 6.824, 23.806], [3.232, 8.076, 22.223], [8.441, 9.066, 16.465], [-0.263, 1.575, 23.804], [-0.263, 10.602, 22.416], [-0.318, 2.48, 19.984], [-0.33, 3.932, 18.677], [1.651, 1.701, 19.541], [2.894, 6.539, 19.417], [-0.267, 2.826, 22.22], [6.677, 9.7, 18.554], [6.764, 6.228, 19.901], [-0.31, 8.319, 20.004], [6.782, 8.232, 20.085], [8.487, 10.927, 24.23], [3.23, 2.826, 22.22], [5.047, 5.546, 18.771], [-0.261, 5.353, 22.417], [1.488, 10.926, 24.23], [1.488, 4.026, 20.598], [4.984, 2.869, 24.175], [5.113, 7.605, 18.713], [3.305, 8.376, 20.012], [1.49, 5.676, 24.231], [3.237, 1.575, 23.804], [8.484, 2.869, 24.176], [3.237, 5.352, 22.416], [4.985, 8.118, 24.178], [8.487, 4.24, 22.704], [5.482, 7.905, 15.04], [6.738, 1.575, 23.803], [3.236, 10.602, 22.416], [0.153, 0.618, 15.808], [0.994, 5.701, 16.935], [4.986, 9.49, 22.705], [3.217, 2.822, 20.102], [6.732, 2.828, 22.219], [5.008, 4.147, 20.556], [6.61, 2.782, 20.041], [8.488, 5.677, 24.23], [8.206, 1.579, 19.866], [6.738, 5.354, 22.414], [5.091, 9.741, 16.539], [6.74, 3.478, 16.494], [6.837, 4.15, 18.565], [6.446, 7.976, 16.948], [1.417, 10.753, 17.781], [7.55, 4.1, 14.568], [4.999, 2.83, 15.423], [4.821, 1.585, 19.934], [6.215, 6.006, 14.169], [9.399, 9.615, 14.439], [8.606, 5.906, 17.019], [8.463, 1.92, 16.557], [-0.443, 0.794, 18.634], [1.988, 7.093, 13.967], [5.02, 1.885, 13.16], [3.421, 1.492, 17.183], [8.481, 7.636, 18.807], [2.405, 10.431, 13.218], [0.14, 8.041, 15.124], [0.054, 3.355, 15.95], [3.328, 4.179, 18.616]]}, "run_times": ["melt and quench of 2 cells with the learned potential PET-MAD, 64 runs (164 atoms): 2,047 to 5,212 s each on 4 vCPUs (AMD EPYC, Intel Xeon).", "r²SCAN relaxation, 128 runs (164 atoms): 135 to 1,045 s each on 16 vCPUs (AMD EPYC, Intel Xeon).", "HSE06 single point, 4 runs (164 atoms): 810 to 1,024 s each on 16 vCPUs (Intel Xeon)."]}